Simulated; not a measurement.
{"formula": "Bi4Ti3O12", "space_group": "I4/mmm", "property": "phonon spectrum", "method": {"name": "harmonic phonons by finite displacements in r²SCAN", "program": "Our DFT code for the forces and phonopy 4.13 for the interpolation, with our own scripts for the force constants and sums", "known_error": "In our tests of r²SCAN, 11 of 136 crystals with a measured structure had an imaginary mode, and in 7 crystals whose lowest mode was at 20i to 73i cm⁻¹, VASP's lay within 9 cm⁻¹ of it."}, "notes": ["The force constants are from frozen waves at 10 distinct wavevectors, on a superlattice that is at least 10 Å across.", "The LO–TO splitting is from Born charges and ε∞ found by perturbation theory in our DFT code with r²SCAN.", "The optical frequencies at Γ are without the shift of the longitudinal modes.", "The zone's boundary is listed only where a wave doubles the cell.", "The dispersion's lines are in the reciprocal axes of the conventional cell, and run from Γ up to the wave that doubles the primitive cell. At ζ = 0 the longitudinal modes have their shift for that direction.", "A negative frequency is an imaginary one.", "Wavevectors q are in the reciprocal axes of the conventional cell.", "The vibrations are calculated without spin–orbit coupling, which can shift them with such heavy atoms.", "The remaining notes are on the crystal's structure and ground state.", "The gap in r²SCAN is typically 20 to 30% too narrow, by our tests.", "With spin–orbit coupling a gap in r²SCAN is usually too narrow, so it needn't be nearer the real one than the gap without."], "caution": "Some of these results are doubtful; see the notes after them.", "structure": {"cell": {"a": 3.811, "c": 32.764}, "sites": [["Bi", "4e", 0, 0, 0.2886], ["Bi", "4e", 0, 0, 0.4332], ["Ti", "2a", 0, 0, 0], ["Ti", "4e", 0, 0, 0.128], ["O", "4c", 0, 0.5, 0], ["O", "4d", 0, 0.5, 0.25], ["O", "4e", 0, 0, 0.0598], ["O", "4e", 0, 0, 0.1822], ["O", "8g", 0, 0.5, 0.1156]], "relaxed_in": "r²SCAN", "starting_structure": "a calculated one from the Materials Project"}, "values": {"has_imaginary_modes": true, "most_imaginary_frequency_cm-1": -229, "most_imaginary_at": "q = (1/2, 1/2, 0)", "highest_frequency_cm-1": 894, "optical_frequencies_at_gamma_cm-1": [-173, -173, -117, -117, -41, -41, 27, 27, 51, 83, 83, 89, 100, 100, 128, 138, 140, 140, 150, 150, 164, 184, 184, 204, 207, 207, 209, 231, 231, 236, 236, 259, 259, 286, 286, 330, 330, 331, 423, 448, 480, 490, 490, 511, 589, 589, 592, 592, 603, 603, 603, 644, 784, 833], "highest_longitudinal_frequency_at_gamma_cm-1": 834, "frequencies_at_zone_boundary_cm-1": {"q = (1/2, 1/2, 0)": [-229, -211, -211, -162, -162, -125, -124, -67, -64, -55, -17, -8, 37, 42, 94, 107, 107, 110, 150, 161, 185, 195, 202, 215, 242, 266, 266, 283, 312, 312, 349, 349, 353, 353, 379, 379, 408, 417, 417, 418, 418, 446, 459, 461, 461, 476, 506, 536, 536, 541, 541, 604, 690, 690, 827, 829, 894], "q = (1/2, 0, 1/2)": [-197, -111, -65, -60, -49, -49, -21, 48, 48, 66, 74, 110, 115, 126, 138, 142, 143, 149, 154, 186, 190, 198, 216, 224, 224, 226, 249, 271, 275, 279, 291, 301, 309, 312, 338, 350, 387, 409, 422, 430, 430, 432, 445, 476, 486, 497, 506, 526, 536, 568, 575, 586, 666, 666, 782, 784, 834], "q = (0, 0, 1)": [-173, -173, -117, -117, -36, -36, -24, -24, 42, 46, 50, 50, 59, 59, 97, 110, 110, 138, 140, 140, 148, 148, 161, 170, 184, 184, 206, 210, 210, 211, 224, 224, 243, 243, 257, 257, 286, 286, 330, 330, 423, 431, 480, 480, 490, 490, 563, 589, 589, 592, 592, 603, 603, 644, 650, 833, 834]}, "dispersion_cm-1": {"(ζ, 0, 0)": {"ζ = 0": [-173, -117, -117, -75, -41, 0, 0, 0, 27, 27, 51, 70, 83, 83, 89, 100, 102, 128, 139, 139, 150, 150, 164, 166, 184, 184, 204, 207, 209, 223, 231, 231, 236, 259, 259, 286, 286, 321, 330, 331, 423, 448, 450, 480, 490, 490, 511, 589, 591, 592, 592, 603, 603, 644, 734, 784, 833], "ζ = 1/2": [-197, -111, -65, -60, -49, -49, -21, 48, 48, 68, 72, 110, 115, 126, 138, 142, 143, 149, 153, 187, 189, 198, 216, 224, 224, 226, 249, 271, 275, 279, 291, 301, 309, 312, 337, 350, 387, 409, 422, 430, 430, 432, 446, 476, 487, 496, 506, 526, 536, 568, 575, 586, 666, 666, 782, 784, 834], "ζ = 1": [-173, -173, -117, -117, -36, -36, -24, -24, 42, 46, 50, 50, 59, 59, 97, 110, 110, 138, 140, 140, 148, 148, 161, 170, 184, 184, 206, 210, 210, 211, 224, 224, 243, 243, 257, 257, 286, 286, 330, 330, 423, 431, 480, 480, 490, 490, 563, 589, 589, 592, 592, 603, 603, 644, 650, 833, 834]}, "(ζ, ζ, 0)": {"ζ = 0": [-173, -117, -117, -75, -41, 0, 0, 0, 27, 27, 51, 70, 83, 83, 89, 100, 102, 128, 139, 139, 150, 150, 164, 166, 184, 184, 204, 207, 209, 223, 231, 231, 236, 259, 259, 286, 286, 321, 330, 331, 423, 448, 450, 480, 490, 490, 511, 589, 591, 592, 592, 603, 603, 644, 734, 784, 833], "ζ = 1/4": [-153, -138, -118, -71, -65, -40, -36, -36, 27, 31, 54, 69, 72, 89, 95, 97, 110, 118, 121, 154, 157, 171, 183, 211, 261, 271, 272, 288, 298, 308, 309, 310, 311, 335, 338, 343, 344, 346, 386, 398, 398, 416, 424, 454, 460, 489, 517, 532, 538, 568, 569, 613, 679, 696, 804, 806, 849], "ζ = 1/2": [-229, -211, -211, -162, -162, -125, -124, -67, -64, -55, -17, -8, 37, 42, 94, 107, 107, 110, 150, 161, 185, 195, 202, 215, 242, 266, 266, 283, 312, 312, 349, 349, 353, 353, 379, 379, 408, 417, 417, 418, 418, 446, 459, 461, 461, 476, 506, 536, 536, 541, 541, 604, 690, 690, 827, 829, 894]}, "(0, 0, ζ)": {"ζ = 0": [-173, -173, -117, -117, -41, -41, 0, 0, 0, 27, 27, 73, 83, 83, 89, 100, 100, 139, 139, 139, 150, 150, 164, 167, 184, 184, 207, 207, 209, 209, 231, 231, 236, 236, 259, 259, 286, 286, 330, 330, 423, 431, 480, 480, 490, 490, 563, 589, 589, 592, 592, 603, 603, 644, 650, 833, 834], "ζ = 1/2": [-173, -173, -117, -117, -39, -39, -18, -18, 23, 37, 37, 63, 72, 72, 94, 106, 106, 138, 140, 140, 149, 149, 162, 168, 184, 184, 207, 208, 208, 211, 227, 227, 240, 240, 258, 258, 286, 286, 330, 330, 423, 431, 480, 480, 490, 490, 563, 589, 589, 592, 592, 603, 603, 644, 650, 833, 834], "ζ = 1": [-173, -173, -117, -117, -36, -36, -24, -24, 42, 46, 50, 50, 59, 59, 97, 110, 110, 138, 140, 140, 148, 148, 161, 170, 184, 184, 206, 210, 210, 211, 224, 224, 243, 243, 257, 257, 286, 286, 330, 330, 423, 431, 480, 480, 490, 490, 563, 589, 589, 592, 592, 603, 603, 644, 650, 833, 834]}}, "density_of_states": {"bin_width_cm-1": 50, "percent_of_modes": [5, 7, 7, 9, 6, 8, 7, 8, 6, 5, 6, 4, 1, 3, 0, 2, 3, 1], "percent_imaginary": 12.8}, "mean_frequency_cm-1": null, "zero_point_energy_meV_per_atom": null, "vibrational_entropy_J_per_K_mol_atoms": null, "isochoric_heat_capacity_J_per_K_mol_atoms": null}, "ground_state": {"method": "r²SCAN", "program": "our DFT code", "energy_above_hull_meV_per_atom": 58, "magnetic_order": "none"}, "notes_on_the_results": {"notes": ["There are imaginary modes at 10 of the 10 wavevectors that were calculated. The lowest calculated mode is 229i cm⁻¹ at q = (1/2, 1/2, 0). It has 100% of its kinetic energy on O, and moves the atoms mostly perpendicular to c. O moves furthest. So the crystal would distort at 0 K, unless zero-point motion prevents it. Heat can make such a structure stable, which harmonic phonons can't show.", "The sums over the modes don't count as values, since they need every mode to be real. With every imaginary mode, which is 12.8% of all, taken as a real one of the same size, the sums over the zone give a mean frequency of 306 cm⁻¹, a zero-point energy of 56.8 meV per atom, and at 298 K an entropy of 26.4 and a heat capacity of 20.1 J/(K·mol of atoms).", "The remaining notes are on the crystal's structure and ground state.", "The crystal lies 58 meV per atom above another structure of this formula, one from the Materials Project in space group Pc."]}, "run_times": {"this_property": ["Our DFT code, r²SCAN single point (19 atoms, 256 k-points): 15 s on 4 vCPUs (AMD EPYC).", "Our DFT code, r²SCAN single point, 115 runs: from 27 s (19 atoms, 256 k-points) to 5.7 min (76 atoms, 64 k-points) on 16 vCPUs, summing to 4.3 h.", "Our DFT code, r²SCAN DFPT permittivity and Born charges with their ground state (19 atoms, 81 k-points, further k-points of its own for the field's response): 20 s on 16 vCPUs (AMD EPYC).", "phonopy, phonon spectrum and thermal properties from given force constants (19 atoms): 12 s on 4 vCPUs (Intel Xeon).", "phonopy, phonon density of states from given force constants (19 atoms): 5 s on 4 vCPUs (Intel Xeon).", "phonopy, phonon dispersion from given force constants (19 atoms): 2 s on 4 vCPUs (Intel Xeon).", "Together these used 69 vCPU-hours."]}}